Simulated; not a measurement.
{"step": "CF3C(O)O* → CF2C(O)O* + F*", "face": "Cu(111)", "about": "Part of a network of reactions for the thermal atomic layer deposition of Cu on itself. The slab was cut from the crystal at rev-vdW-DF2's lattice (a = 3.608 Å), and is 6.2 Å thick, with its lowest 50% of atoms held. In rev-vdW-DF2's tests of this slab with Cl, CO and an adatom, a finer k-mesh than the energies' moved an energy of adsorption by up to 0.02 eV (1.4%), a wider cell (where the site was the same) by 0.03 eV (2.2%), and more held layers by 0.04 eV (3.0%), where the percentages are of those energies' mean size.", "method": "Plane-wave PAW DFT in our DFT code. rev-vdW-DF2 made the structures and vibrations, from starts that learned potentials proposed, and r²SCAN+rVV10, optB88-vdW and RPBE are single points on those structures. optB88-vdW is close kin to rev-vdW-DF2, so their agreement shows little, and RPBE has no dispersion, so it binds large fragments too weakly. A star marks what is adsorbed. Each fragment is alone in its cell on a clean face, where a film that grows is crowded and rough. Energies are electronic, with no zero-point energy unless they say so. The slab is Cu64, with its lowest 32 atoms held, in a cell of 0.90 nm² by 25 Å, with a dipole correction. Its k-mesh is 2×2 shifted for structures and 4×4 shifted for energies, which are extrapolated from a Gaussian smearing of 0.2 eV. Each energy had a search for lower electronic states. rev-vdW-DF2's also tested for a magnet, and the other methods have spin only where it found one. Wavenumbers are with the slab held still, so by the reduced mass the stretch of a bond to one of its atoms is too low, by up to about half where that atom is much the lighter. Reactants and products are each at their lowest found, and apart, from runs that aren't among those timed here. Atoms count as bonded within 1.22 times the sum of their covalent radii plus 0.1 Å, and hollows of different stacking aren't told apart.", "search": "The learned potential PET-MAD began 18 scans and 40 guesses with the bonds half made, and refined the lowest, which it also tried at 24 other places. Another learned potential climbed from 32 copies of the lowest tops. DFT tried 4 of the lowest paths, and a lower one may exist. Moves between sites and conformers are taken to be faster than the step. One calculator jumped between all these structures, which is the likely cause of any warning on its trajectory's energy.", "known_errors": ["Against 15 barriers of small molecules on Ru, Rh, Ir and NiAl, derived from measurements (three are those of functionals that match molecular beams, one of them RPBE), the mean absolute error was 0.41 eV (46% of the mean size) in rev-vdW-DF2, 0.50 (55%) in r²SCAN+rVV10, 0.35 (39%) in optB88-vdW and 0.16 (18%) in RPBE. On average rev-vdW-DF2 put the 7 from the gas 0.56 eV (77%) too low, the 5 splittings on the surface 0.29 eV (31%) too low and the 3 recombinations 0.28 eV (22%) too high. In rev-vdW-DF2, 29 differences between them of over 0.2 eV (0.87 on average) were 58% off, and 86% had the right sign. So rev-vdW-DF2 missed our pass mark (0.2 eV and 25%, with differences under 50% off and 85% right in sign). RPBE met it. Trends between faces are barely tested. No measured case had a halogen, a precursor or a large ligand, or was on Mo or a silicide.", "A random 162 steps were searched again on PET-MAD alone, about three times as hard and from another seed. In rev-vdW-DF2 its top was over 0.1 eV lower (about 14% of a typical barrier) in 24, and that much higher in 11. Only 10 of the lower ones were converged saddles that lead to the products, and those were at most 0.5 eV lower.", "As a test of the program alone, VASP made r²SCAN+rVV10 single points on the same structures for 1099 steps of smaller fragments without spin. Its barriers differed from our DFT code's by a mean 0.004 eV (0.6% of their mean size), and by at most 0.03."], "outcome": "The top is a saddle that was converged on DFT's forces, with a negative curvature along its mode. DFT relaxations from its two sides gave the structures before and after it. Those could stop at 0.05 eV/Å, so either may be a shelf and no true minimum.", "top_above_the_reactants_eV": {"rev-vdW-DF2": 1.35, "r²SCAN+rVV10": 1.27, "optB88-vdW": 1.28, "RPBE": 1.67, "range": "0.40 eV, 29% of their mean size (0.08 eV without RPBE)"}, "reaction_energy_eV": {"rev-vdW-DF2": 0.8, "r²SCAN+rVV10": 0.48, "optB88-vdW": 0.74, "RPBE": 1.35, "range": "0.87 eV, 103% of their mean size (0.32 eV without RPBE)", "signs": "agree"}, "rates": {"about": "By transition-state theory, at kT/h over the highest in free energy of the top and the two sides, with no tunnelling, diffusion or count of equivalent paths. Where two fragments meet, a constant is per site, and is to be multiplied by both coverages. The adsorbate's atoms vibrate harmonically on a rigid slab, with imaginary modes and those under 50 cm⁻¹ raised to that, which understates the entropy of what is loosely bound.", "°C": [200, 300, 400], "forward": {"rev-vdW-DF2_zero_point_change_to_the_top_eV": -0.09, "rev-vdW-DF2_prefactor_over_the_top_at_300_°C_per_s": "8.6e+12", "log10_rate_constant_per_s": {"rev-vdW-DF2": [-0.6, 1.8, 3.5], "r²SCAN+rVV10": [0.3, 2.5, 4.2], "optB88-vdW": [0.1, 2.4, 4.1], "RPBE": [-4.0, -1.0, 1.1], "range": [4.3, 3.5, 3.1], "range_without_RPBE": [0.9, 0.7, 0.7]}}, "backward": {"rev-vdW-DF2_zero_point_change_to_the_top_eV": 0.01, "rev-vdW-DF2_prefactor_over_the_top_at_300_°C_per_s": "1.3e+13", "log10_rate_constant_per_s": {"rev-vdW-DF2": [7.1, 8.2, 8.9], "r²SCAN+rVV10": [4.6, 6.1, 7.1], "optB88-vdW": [7.2, 8.3, 9.0], "RPBE": [9.6, 10.2, 10.7], "range": [5.0, 4.1, 3.6], "range_without_RPBE": [2.6, 2.2, 1.9]}}}, "in_rev-vdW-DF2": {"apart": {"CF3C(O)O*": "O to 1 Cu (×2)", "F*": "F to 3 Cu", "CF2C(O)O*": "O to 1 Cu (×2); C to 1 Cu"}, "along_the_path": {"before": {"eV_against_the_top_on_the_structures_mesh": -1.35, "parting_C4–F5_Å": 1.36, "bonded": "O to 1 Cu (×2)"}, "top": {"eV_against_the_top_on_the_structures_mesh": 0.0, "parting_C4–F5_Å": 2.14, "bonded": "O to 1 Cu (×2); F to 1 Cu"}, "after": {"eV_against_the_top_on_the_structures_mesh": -0.13, "parting_C4–F5_Å": 3.86, "bonded": "O to 1 Cu (×2); F to 3 Cu"}}, "at_the_top": {"bonds_to_the_slab_Å": {"O1–Cu(s)": [2.01], "O3–Cu(s)": [2.0], "F5–Cu(s)": [2.06]}, "own_bonds_Å": {"O1–C2": 1.28, "C2–O3": 1.27, "C2–C4": 1.46, "C4–F6": 1.3, "C4–F7": 1.3}, "bader_charge_e": -1.12, "bader_charges_e": {"O1": -1.12, "C2": 1.61, "O3": -1.12, "C4": 1.4, "F5": -0.67, "F6": -0.62, "F7": -0.61}, "work_function_eV": {"clean": 5.02, "with_it": 4.95}, "d_band_centre_of_the_bonded_atoms_when_clean_eV": -2.44, "moment_of_the_cell_μB": 0.4, "largest_move_of_a_slab_atom_Å": 0.1, "wavenumbers_cm-1": "218i 31 50 66 92 121 169 174 202 229 319 394 450 551 627 675 837 1185 1327 1336 1479", "structure_Å": "O1 0.00 0.00 2.02; C2 1.18 0.21 2.45; O3 2.27 -0.31 2.04; C4 1.32 1.32 3.40; F5 1.55 2.65 1.73; F6 0.30 1.87 3.97; F7 2.45 1.57 4.00; Cu(s) -0.22 -0.55 0.09; Cu(s) 2.41 -0.57 0.06; Cu(s) 1.07 1.73 -0.05"}}, "run_times": ["a search for a fragment's poses with the learned potential PET-MAD (71 atoms): 887 s on 16 vCPUs (Intel Xeon).", "a search for a step's saddles with the learned potential PET-MAD (71 atoms): 1,273 s on 16 vCPUs (Intel Xeon).", "rev-vdW-DF2 search for a saddle and its ends in our DFT code, with the learned potential PET-MAD choosing the steps, 2 runs (71 atoms): 510 to 2,135 s each on 16 vCPUs (AMD EPYC, Intel Xeon).", "rev-vdW-DF2 relaxation of a slab in our DFT code (64 atoms): 33 s on 16 vCPUs (AMD EPYC).", "rev-vdW-DF2 single point on a slab in our DFT code, with a search for lower electronic states, 3 runs (64 to 71 atoms): 22 to 729 s each on 16 vCPUs (AMD EPYC).", "r²SCAN+rVV10 single point on a slab in our DFT code, with a search for lower electronic states (64 atoms): 210 s on 16 vCPUs (AMD EPYC).", "optB88-vdW single point on a slab in our DFT code, with a search for lower electronic states (64 atoms): 73 s on 16 vCPUs (Intel Xeon).", "RPBE single point on a slab in our DFT code, with a search for lower electronic states (64 atoms): 50 s on 16 vCPUs (AMD EPYC).", "searches for saddles and their ends with a learned potential, and not DFT (71 atoms): 14 s on one shared H100.", "r²SCAN+rVV10 single point on a slab in our DFT code, with a search for lower electronic states (71 atoms): 771 s on 32 vCPUs (Intel Xeon).", "optB88-vdW single point on a slab in our DFT code, with a search for lower electronic states (71 atoms): 271 s on 32 vCPUs (Intel Xeon).", "RPBE single point on a slab in our DFT code, with a search for lower electronic states (71 atoms): 182 s on 32 vCPUs (AMD EPYC).", "rev-vdW-DF2 force constants of an adsorbate by finite differences in our DFT code, 2 runs (71 atoms): 226 to 408 s each on 16 vCPUs (AMD EPYC)."]}